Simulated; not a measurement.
{"formula": "Ca2InAl", "space_group": "Amm2", "property": "electric field gradients and quadrupole couplings", "method": {"name": "r²SCAN", "program": "dft", "known_error": "In our tests on 74 crystals, 83 quadrupole couplings of various elements lay typically 10% from the measured ones, and within 25% four times in five, though small ones can be far off."}, "notes": ["The gradients are for atoms at rest. Vzz is the tensor's principal value of largest size. A coupling is the size of eQVzz/h, for the isotope's tabulated quadrupole moment Q (Stone, IAEA, INDC(NDS)-0833, 2021). A site's number counts its element's sites in the structure's order.", "Spin–orbit coupling is left out, which can move the gradients at and beside In. In our tests it moved some heavy elements' by next to nothing, and Bi's in Bi₂Se₃ by over half."], "caution": "Some of these results are doubtful; see the notes after them.", "structure": {"cell": {"a": 4.678, "b": 4.091, "c": 11.999}, "sites": [["Ca", "2a", 0, 0, 0], ["Ca", "2b", 0.5, 0, 0.2999], ["In", "2a", 0, 0, 0.7183], ["Al", "2b", 0.5, 0, 0.5801]], "relaxed_in": "r²SCAN", "starting_structure": "a calculated one from the Alexandria database"}, "values": {"sites": {"Ca1": {"Vzz_1e21_V_per_m2": 0.89, "asymmetry": 0.57, "isotope": "43Ca", "quadrupole_coupling_size_MHz": 0.878, "highest_NQR_line_MHz": 0.182}, "Ca2": {"Vzz_1e21_V_per_m2": 0.87, "asymmetry": 0.74, "isotope": "43Ca", "quadrupole_coupling_size_MHz": 0.854, "highest_NQR_line_MHz": 0.172}, "In": {"Vzz_1e21_V_per_m2": 13.0, "asymmetry": 0.09, "isotope": "115In", "quadrupole_coupling_size_MHz": 243, "highest_NQR_line_MHz": 40.4}, "Al": {"Vzz_1e21_V_per_m2": 2.2, "asymmetry": 0.23, "Vzz_axis": "along b", "isotope": "27Al", "quadrupole_coupling_size_MHz": 7.8, "highest_NQR_line_MHz": 2.32}}}, "ground_state": {"method": "r²SCAN", "program": "dft", "energy_above_hull_meV_per_atom": 52, "magnetic_order": "none"}, "notes_on_the_results": {"notes": ["By Löwdin's projections, Al's p orbital along the axis of Vzz holds 0.77 electrons, and the two across it 0.86 each on average. These counts move charge from anions to cations, so they compare only between sites with like neighbours, and to about 0.03 electron. In our tests an imbalance of under 0.2 electron followed the gradient poorly.", "At Ca1, Ca2 and In, a coarser mesh of k-points may change the gradient by up to a quarter, or by 0.04 × 10²¹ V/m² where it is small."]}, "run_times": {"this_property": ["r²SCAN single point with electric field gradients, 2 runs (4 atoms): 14 s (3,600 k-points) and 30 s (8,640 k-points) on 16 vCPUs (AMD EPYC).", "r²SCAN single point (4 atoms, 1,920 k-points): 34 s on 4 vCPUs (AMD EPYC).", "Together these used 14 vCPU-minutes."]}}